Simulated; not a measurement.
{"formula": "C13H9ClO2", "space_group": "P-1", "property": "orbital make-up of the electronic states", "method": {"name": "r²SCAN+rVV10, with Löwdin's projections of the states", "program": "our DFT code", "known_error": "In our tests on 61 crystals, our DFT code and VASP agreed within 0.05 eV on a centre and 1 point on a share nine times in ten, but another choice of orbitals often changes a share by 10 to 60% of itself, and typically moves a centre by 0.1 eV, or by 0.3 for an early metal's d and 0.7 for a metal's p."}, "notes": ["Our DFT code projects the states on free atoms' orbitals, made orthogonal by Löwdin's method, and our own script averages over energy, so counts and shares are approximate.", "A shell's centre is the mean energy of the middle 80% of its filled states, over all its element's atoms, and its marks are the means around their 10% and 90% points. Its count includes its share of the bonds, so a formally empty shell has one too.", "What a shell has below the lowest energy that is counted, as in the 2s bands of N, O and F, is left out, so its count can be short.", "Energies are from the valence-band top, and states are counted down to −12 eV. A shell may have gaps between its marks, so its centre is a mean and needn't be a level. Weight in a distant band can pull a mark far out, and the centre too.", "The shares of the highest filled and the lowest empty state are means over any states that are degenerate with them. Those within 0.3 eV can differ, since a flatter band nearby can outweigh that state.", "The rest of the states lies in shells that aren't named, such as most elements' outer s, or in no orbital, as between the atoms.", "The remaining notes are on the crystal's structure and ground state.", "In a crystal of molecules, the gap in r²SCAN+rVV10 was typically 35 to 45% narrower than by G₀W₀ in our tests."], "structure": {"cell": {"a": 5.936, "b": 8.275, "c": 11.254, "alpha": 108.43, "beta": 103.12, "gamma": 92.93}, "sites": [["C", "2i", 0.0064, 0.4869, 0.3446], ["C", "2i", 0.0561, 0.6989, 0.6853], ["C", "2i", 0.0844, 0.2316, 0.651], ["C", "2i", 0.1569, 0.4057, 0.6831], ["C", "2i", 0.149, 0.8354, 0.4078], ["C", "2i", 0.2405, 0.0309, 0.8981], ["C", "2i", 0.2409, 0.5542, 0.402], ["C", "2i", 0.3125, 0.7279, 0.4337], ["C", "2i", 0.3384, 0.2005, 0.9649], ["C", "2i", 0.3544, 0.9295, 0.8126], ["C", "2i", 0.3529, 0.8349, 0.1416], ["C", "2i", 0.4452, 0.0059, 0.2096], ["C", "2i", 0.4581, 0.7308, 0.0526], ["H", "2i", 0.0842, 0.9773, 0.9137], ["H", "2i", 0.2099, 0.1473, 0.6719], ["H", "2i", 0.2013, 0.9715, 0.4315], ["H", "2i", 0.1951, 0.7824, 0.1567], ["H", "2i", 0.3387, 0.4581, 0.7285], ["H", "2i", 0.3638, 0.4665, 0.4186], ["H", "2i", 0.3599, 0.0897, 0.2757], ["H", "2i", 0.381, 0.5998, -0.0036], ["H", "2i", 0.4954, 0.7785, 0.4776], ["O", "2i", 0.0739, 0.2062, 0.3474], ["O", "2i", 0.2813, 0.7542, 0.756], ["Cl", "2i", 0.207, 0.3291, 0.0777]], "relaxed_in": "r²SCAN+rVV10", "starting_structure": "a measured one from the Crystallography Open Database"}, "values": {"filled_shells": {"C 2p": {"electrons_per_atom": 2.8, "centre_eV": -4.33, "lower_mark_eV": -9.1, "upper_mark_eV": -0.5}, "H 1s": {"electrons_per_atom": 0.7, "centre_eV": -5.3, "lower_mark_eV": -9.3, "upper_mark_eV": -2.6}, "O 2p": {"electrons_per_atom": 4.5, "centre_eV": -3.85, "lower_mark_eV": -8.2, "upper_mark_eV": -0.9}, "Cl 3p": {"electrons_per_atom": 5.1, "centre_eV": -2.79, "lower_mark_eV": -6.0, "upper_mark_eV": -1.0}}, "shares_within_0.3_eV_of_the_valence_band_top_percent": {"C 2p": 78, "Cl 3p": 13, "O 2p": 8, "the rest": 1}, "shares_within_0.3_eV_of_the_conduction_band_bottom_percent": {"C 2p": 78, "O 2p": 17, "H 1s": 1, "the rest": 4}, "shares_of_the_highest_filled_state_percent": {"C 2p": 78, "Cl 3p": 16, "O 2p": 5, "the rest": 1}, "shares_of_the_lowest_empty_state_percent": {"C 2p": 77, "O 2p": 17, "the rest": 5}}, "ground_state": {"method": "r²SCAN+rVV10", "program": "our DFT code", "energy_above_hull_meV_per_atom": 224, "magnetic_order": "none"}, "notes_on_the_results": {"notes": ["The remaining notes are on the crystal's structure and ground state.", "Its volume ends 8% smaller than in the measured structure from which it began. The calculation leaves out thermal and zero-point expansion."]}, "run_times": {"this_property": ["Our DFT code, r²SCAN+rVV10 single point with density of states (50 atoms, 60 k-points, 420-point k-mesh for the density of states): 2.9 min on 16 vCPUs (Intel Xeon)."]}}